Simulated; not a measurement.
{"formula": "La5Ir2O12", "space_group": "C2/m", "property": "relaxed structure and formation energy", "method": {"name": "r²SCAN", "program": "Our DFT code, and our DFT code for spin–orbit coupling, in r²SCAN's locally collinear form", "known_error": "On oxides and halides in our tests, it missed measured formation enthalpies by 0.07 eV per atom and volumes by 1% on average. Its competing phases and elements may have used any of our builds. Put on one zero, their energies agreed within 0.13 meV per atom in nine of ten, but about one magnetic run in fifty ended in another state."}, "notes": ["A learned potential took the relaxation's first steps, and DFT finished it. No distortion of lower symmetry was looked for, except any that an order of spins or orbitals brings, so the crystal may be unstable against one.", "The values with spin–orbit coupling rest on a further run, with no atom moved and the spins started along c. All the others leave it out. In our tests on six compounds, our DFT code and VASP differed by 0.01 eV per atom on average in the coupling's effect on the formation energy.", "The hull is built from a list of measured and predicted phases of these elements, in the same method. Most of those were relaxed by a learned potential and then loosely by DFT, which in a few left the potential's cell as it was.", "In our tests the cohesive energies of 22 transition metals missed by 0.4 eV per atom on average, and a compound carries its elements' errors in proportion.", "A label such as La1 counts that element's sites, in the structure's order.", "The formation energy is relative to double hcp La, fcc Ir and O₂ molecules.", "Our list of phases has no other structure of this formula, so none was compared.", "Its gap is called direct or indirect in the zone of the magnetic cell, which is twice as large as the crystal's primitive cell and folds its bands.", "The magnetic orders were compared without spin–orbit coupling, which is strong on Ir, and can change which is lowest.", "r²SCAN can choose the wrong magnetic order, or give one to a crystal that really has none."], "caution": "Some of these results are doubtful; see the notes after them.", "structure": {"cell": {"a": 12.89, "b": 6.2, "c": 7.67, "beta": 107.08}, "sites": [["La", "2a", 0, 0, 0], ["La", "4i", 0.3055, 0, 0.6646], ["La", "4i", 0.3069, 0, 0.1424], ["Ir", "4h", 0, 0.2464, 0.5], ["O", "4i", -0.0002, 0, 0.3353], ["O", "4i", 0.4989, 0, 0.6676], ["O", "8j", 0.1537, 0.2476, 0.0776], ["O", "8j", 0.159, 0.2627, 0.5792]], "relaxed_in": "r²SCAN", "before_relaxation": {"source": "a calculated one from the Alexandria database", "space_group": "C2/m", "cell": {"a": 12.92, "b": 6.253, "c": 7.688, "beta": 107.09}, "sites": [["La", "2a", 0, 0, 0], ["La", "4i", 0.3049, 0, 0.6632], ["La", "4i", 0.3059, 0, 0.1424], ["Ir", "4h", 0, 0.2464, 0.5], ["O", "4i", 0.0004, 0, 0.3378], ["O", "4i", 0.4987, 0, 0.6675], ["O", "8j", 0.1529, 0.2465, 0.0764], ["O", "8j", 0.1616, 0.2645, 0.5816]]}}, "values": {"formation_energy_eV_per_atom": -2.809, "energy_above_hull_meV_per_atom": 0, "cohesive_energy_eV_per_atom": 6.39, "band_gap_eV": 0.31, "gap_is_direct": true, "least_direct_gap_eV": 0.31, "density_g_per_cm3": 7.2, "volume_Å3_per_atom": 15.42, "magnetic_order": "antiferromagnetic", "kind_of_order_is_decided_in_this_method": true, "net_moment_μB_per_formula_unit": 0.0, "formation_energy_with_spin_orbit_eV_per_atom": -2.824, "band_gap_with_spin_orbit_eV": 0.36, "dimensions_of_bonding": 3, "is_polar": false, "nearest_neighbours_Å": {"Ir–O": 1.96, "La–O": 2.43}, "neighbours": {"La1": "6 O (4 at 2.44 and 2 at 2.57 Å) [LaO₆ octahedron, angles 78 to 102°]", "La2 and La3": "7 O at 2.43 to 2.52 Å", "Ir": "6 O (2 at 1.96, 2 at 1.98 and 2 at 2.03 Å) [IrO₆ octahedron, angles 79 to 101°]", "O1": "2 Ir at 1.98 Å (101° apart) and 1 La at 2.57 Å", "O2": "2 Ir at 2.03 Å (101° apart) and 2 La at 2.49 and 2.50 Å", "O3": "4 La at 2.43 to 2.46 Å", "O4": "1 Ir at 1.96 Å and 3 La (1 at 2.43 and 2 at 2.52 Å)"}, "shortest_distances_of_other_pairs_Å": {"Ir–Ir": 3.05, "La–Ir": 3.49, "La–La": 3.66}, "lowest_mixture_of_other_formulas": [{"formula": "La3IrO7", "space_group": "Cmcm", "share_of_atoms": 0.917, "formation_energy_eV_per_atom": -2.859, "structure_is_from": "the Materials Project"}, {"formula": "La3Ir3O11", "space_group": "Pn-3", "share_of_atoms": 0.075, "formation_energy_eV_per_atom": -2.205, "structure_is_from": "the Materials Project"}, {"formula": "Ir", "share_of_atoms": 0.009}], "energy_above_that_mixture_meV_per_atom": -24}, "notes_on_the_results": {"notes": ["Through its 6 O, La1 shares edges with 2 La, and corners with 8 La (La–O–La 123 to 124°) and 4 Ir. Through its 7 O, La2 shares edges with 6 La and 2 Ir, and corners with 3 La and 2 Ir. Through its 7 O, La3 shares edges with 7 La and 2 Ir, and corners with 3 La. Through its 6 O, Ir shares edges with 4 La and 2 Ir, and corners with 4 La.", "The relaxed crystal is itself among the listed phases, one from Alexandria.", "Spin–orbit coupling changes the gap by at most a third, and on average narrows the direct gaps by under a third of the least one, so the bands are taken not to be inverted by it.", "Without a U, the gap in r²SCAN of a compound with moments on an open d shell can be several times too narrow.", "The two runs' gaps are 0.36 eV with the coupling and 0.32 eV without it. The gap with the coupling is given as it stands, so its difference from the ground state's own gap includes the change of PAW data.", "With spin–orbit coupling, Ir's spin density can point many ways within each atom, and r²SCAN has no unique form for that. The run with it takes the locally collinear form, which follows the spin's direction at each point. The gap and Ir's spin can depend strongly on that choice, and on the code. The projected form, which is our DFT code's default and takes only the spin along one axis, tends to give narrower gaps, and the multicollinear form wider ones. None is known to be the most accurate. We haven't tested this form's energies or densities of states against another code."]}, "run_times": {"relaxation_and_ground_state": ["The learned potential PET-MAD, first guess at the structure, which DFT may not use (19 atoms): 11 s on 4 vCPUs (AMD EPYC).", "Our DFT code, r²SCAN single point (19 atoms, 36 k-points, spin-polarised): 17 s on 4 vCPUs (AMD EPYC).", "Our DFT code, r²SCAN single point, 23 runs: from 9 s (19 atoms, 120 k-points, light settings) to 67 s (38 atoms, 150 k-points, spin-polarised) on 16 vCPUs (AMD EPYC), summing to 9.2 min.", "Our DFT code, r²SCAN relaxation, 4 runs (6 steps): from 21 s (19 atoms, 144 k-points) to 47 s (38 atoms, 72 k-points, spin-polarised) on 16 vCPUs (AMD EPYC), summing to 2.2 min.", "Our DFT code, r²SCAN single point with band energies, 2 runs (38 atoms, 80 k-points, spin-polarised): 97 s (bands at 39 k-points) and 2.3 min (bands at 154 k-points) on 16 vCPUs (AMD EPYC).", "Our DFT code, r²SCAN single point with band energies (38 atoms, 24 k-points, bands at 13 k-points, spin-polarised): 39 s on 16 vCPUs (Intel Xeon).", "Our DFT code, r²SCAN+SOC single point with band energies (38 atoms, 24 k-points, bands at 13 k-points, with a search for the band edges over many further k-points): 3.2 min on 16 vCPUs (Intel Xeon).", "Together these used 5.2 vCPU-hours."]}}